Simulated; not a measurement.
{"formula": "CuAsTeO6", "space_group": "P-31c", "property": "lattice thermal conductivity", "of": {"temperature_K": 600}, "method": {"name": "the phonons' Boltzmann equation with three-phonon, four-phonon and isotope scattering but none by electrons, and wave-like tunnelling between branches, on forces from r²SCAN", "program": "The DFT code, phono3py 4.13 and FourPhonon 1.3, with our own scripts for the force constants", "known_error": "In our tests near 300 K, some in PBEsol, crystals that were too anharmonic for this method or had imaginary modes came out at 0.3 to 4 times the measured value."}, "notes": ["The crystal is taken as perfectly ordered, and any mixing of its elements on one kind of site, as in a solid solution, would usually lower the conductivity, and greatly if their masses differ widely.", "In r²SCAN the crystal has no gap, or one of under 0.1 eV. Heat that electrons carry, which is most of a good metal's, is left out, and so is their scattering of phonons. In our test, InAs, InSb and black phosphorus, whose calculated gaps are under 0.1 eV, came within 13% of their measured conductivities. Cu, TiC and θ-TaN came within 15% of the lattice's part in published calculations that have that scattering, but W was 4 times as high. Al was about 2 to 3.5 times as high as published even without it. TiN, HfN, TaC and NbC, which were checked for their high values, were 4 to 9 times as high as published lattice parts.", "The supercells' electrons are smeared by 0.2 eV, which weakens any anomaly that comes from the Fermi surface.", "Wavevectors q are in the reciprocal axes of the conventional cell.", "The values leave out spin–orbit coupling.", "The remaining notes are on the crystal's structure and ground state.", "r²SCAN binds monovalent Cu in oxides too weakly against divalent Cu and the metal, by about 0.1 eV for each Cu atom in our test against measurement. So it makes Cu₂O unstable against CuO and Cu, though the real one is stable.", "r²SCAN puts Cu's and Ag's filled d levels too high, so such a compound's gap is typically 0.8 to 1.5 eV too narrow, and can close."], "caution": "Some of these results are doubtful; see the notes after them.", "structure": {"cell": {"a": 5.013, "c": 9.336}, "sites": [["Cu", "2b", 0, 0, 0], ["As", "2c", "1/3", "2/3", 0.25], ["Te", "2d", "2/3", "1/3", 0.25], ["O", "12i", 0.0147, 0.3721, 0.1381]], "relaxed_in": "r²SCAN", "starting_structure": "a calculated one from the Alexandria database"}, "values": {"conductivity_W_per_m_K": null}, "ground_state": {"method": "r²SCAN", "program": "dft", "energy_above_hull_meV_per_atom": 108, "magnetic_order": "none"}, "notes_on_the_results": {"notes": ["The conductivity isn't settled, since at 600 K the calculated widths of its phonons are on average 18.4% of their frequencies, counting none as over 100%, and we trust this perturbation theory only up to 8%. Without four-phonon scattering, whose calculated rates are unsure once they are so high, the mean width would be 7.4%. The fitted force constants give no imaginary phonon.", "The solution itself came to 1.13 W/(m K), as a mean over directions. That and the figures below may be far off, and count as no values. In our tests, crystals that were too anharmonic mostly came out at 0.4 to 0.9 times their measured conductivities, but CuI at 4 times. The force constants were fitted to the forces in 78 randomly displaced supercells, without the long-range forces of Born charges, which need a gap.", "By direction, the solution came to 1.41 W/(m K) in the plane of a and b, and 0.55 along c.", "The heat capacity is 3.38 MJ/(m³ K). In displacements as large as classical thermal motion's, the cubic forces are 19% of the harmonic ones. The strongest bonds set that figure, which says little of a loosely held atom. Over all the modes, most of which carry little heat, the phonons' widths are on average 18.4% of their frequencies, and would be 7.4% without four-phonon scattering. Four-phonon collisions make 28% of the scattering of those that carry the heat.", "Half of the heat is carried by phonons below 211 cm⁻¹, and nine tenths below 395, in a spectrum that reaches 669. Half is carried by free paths of over 1.1 nm, in modes that hold 5.6% of the heat capacity. Half is carried by phonons that are faster than 2.4 km/s, and half by those that live longer than 0.50 ps. These medians follow whichever modes still carry the heat, so more scattering can raise them. Those figures are of the mean over directions. In the worst one, half of the heat is carried by modes that hold 3.3% of the heat capacity, and the carriers' velocities have a median component that way of 0.89 km/s, and their lifetimes a median of 0.57 ps. In the best, those are 3.1%, 2.0 km/s and 0.49 ps.", "By frequency, in steps of 50 cm⁻¹ from zero, the shares of the heat are 10, 13, 8, 15, 14, 7, 16, 7, 4 and 2%, with 3% above 500. By branch, counted from the lowest at each wavevector, the first 6 carry 6, 5, 3, 3, 5 and 0%, and the other 48 together 78%.", "These are the 8 modes with the largest shares of the heat on this mesh of 405 wavevectors, each with its number of equivalent wavevectors, its frequency, speed and lifetime, and their joint share: branch 5 at q = (1/9, 0, 0), ×6, 57 cm⁻¹, 6.2 km/s, 0.60 ps, 2.1%; branch 11 at q = (2/9, 0, 1/5), ×12, 120 cm⁻¹, 5.7 km/s, 0.36 ps, 1.3%; branch 5 at q = (1/9, 0, 1/5), ×12, 58 cm⁻¹, 5.8 km/s, 0.25 ps, 1.3%; branch 14 at q = (4/9, 0, 1/5), ×12, 212 cm⁻¹, 4.1 km/s, 0.75 ps, 1.3%; branch 2 at q = (1/9, 0, 1/5), ×12, 31 cm⁻¹, 2.8 km/s, 1.0 ps, 1.2%; branch 4 at q = (1/9, 0, 1/5), ×12, 51 cm⁻¹, 4.8 km/s, 0.48 ps, 1.2%; branch 4 at q = (1/9, 0, 2/5), ×12, 52 cm⁻¹, 4.0 km/s, 0.64 ps, 1.1%; branch 14 at q = (4/9, 0, 2/5), ×12, 211 cm⁻¹, 3.9 km/s, 0.73 ps, 1.1%. The modes nearest Γ also stand for the longer waves that the mesh misses, so their shares, and those of the lowest frequencies, depend on the mesh. The four-phonon rates are sampled at random, so the lifetime and share of a mode that is scattered mostly that way can be far off.", "It would be 45% higher without four-phonon scattering, the same with one isotope of each element, and the same by relaxation times, which treat every collision as resisting the flow. Tunnelling between modes gives 44% of it, or 0.50 W/(m K), which is left out of the shares of the heat above. In grains of 100 nm, whose walls scatter every phonon, it is 1.12 W/(m K), or 99% as much. That includes 0.50 W/(m K) of tunnelling, which was calculated again with the walls' scattering added to the modes' widths. Of the heat in those grains, tunnelling aside, half is carried below 212 cm⁻¹ and nine tenths below 396, and the lowest three branches carry 14%. With tunnelling, the conductivity within such a grain is 1.40 W/(m K) along a, 1.40 along b and 0.55 along c. Tunnelling isn't calculated again for the mean values without four-phonon scattering and with one isotope of each element, but is held at 0.50 W/(m K).", "By the fitted force constants, the lowest optical mode at Γ is 9 cm⁻¹, moving the atoms mostly perpendicular to c, with 42% of its kinetic energy on Te, 33% on O and 25% on As; and the lowest mode of the waves that double the cell, at A, is 14 cm⁻¹, moving the atoms mostly perpendicular to c, with 38% of its kinetic energy on Te, 29% on O, 22% on As and 10% on Cu. Under 40 cm⁻¹ the fit can be off by tens of cm⁻¹, and can hide a weak instability. A mode can be low because its atoms are heavy, so these shares needn't show which atom is held most loosely.", "At 600 K its phonons are strongly damped. Heat then also shifts their frequencies, which is left out, and can change the value by a third or more.", "In its harmonic spectrum, by frozen waves, a mode at Γ or on the zone's boundary is too soft, beside the calculation's noise, to be sure of its frequency or that it's real."]}, "run_times": {"this_property": ["Drawing of randomly displaced supercells: 2 s on 4 vCPUs (AMD EPYC).", "r²SCAN single point, 82 runs: from 12 s (54 atoms, 3×3×3 k-mesh) to 1.9 min (90 atoms, 48 k-points) on 16 vCPUs, summing to 54 min.", "phono3py and FourPhonon, phonon Boltzmann transport with three-phonon scattering and randomly sampled four-phonon processes, after a fit of force constants to given forces (18 atoms, 405 three-phonon q-points): 4.0 min on 16 vCPUs (AMD EPYC).", "Together these used 15 vCPU-hours."]}}